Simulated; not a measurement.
{"formula": "Cs2UBr5F", "space_group": "Cm", "property": "refractive index and optical absorption", "method": {"name": "r²SCAN+U by independent particles, moved to HSE06's gap, without excitons, local fields, phonons or spin–orbit coupling", "program": "dft", "known_error": "We have no test on magnets, and in our tests on 54 other crystals with direct gaps over 1.2 eV, it missed the refractive index measured below the gap by 3% on average."}, "notes": ["In a magnet one shift for all transitions is crude, and those within an ion's own shell, which colour many such crystals, are missing. With uranium, spin–orbit coupling could lower the edge by anything from almost nothing to about 1.2 eV, and no value from this spectrum is corrected for that. If p, d or f levels of uranium form a band edge, spin–orbit coupling mixes them, which can brighten a weak or forbidden transition, though not one that parity forbids, and can shrink the spread between polarisations. r²SCAN+U misplaces the f levels of uranium, so the transitions from or to them are unreliable.", "Spin–orbit coupling, which is left out, splits a partly filled f shell, and may change the gap and this spectrum markedly.", "The onsets share the error of HSE06's gap. We have no test on such magnets, and in our tests on four magnetic dioxides of actinides HSE06 missed the measured gap by 0.3 eV on average.", "Coordinates of k are in the reciprocal axes of the conventional cell.", "The remaining notes are on the crystal's structure and ground state.", "The ground state's moments on uranium are the spins alone, without the orbital moments that spin–orbit coupling brings. The real moments on uranium, and their order, may be quite different, or they may vanish.", "An order of f orbitals can distort a crystal far more here than it really does.", "In our tests on UO₂, CeO₂ and CeF₃, the gap in r²SCAN+U was about 1 to 3 eV too narrow (against the measured gaps in Chen and Kaltsoyannis, J. Phys. Chem. C 126, 11426, 2022; Lukens et al., Chemical Science, 2023; and Itoh et al., Journal of Luminescence, 2009).", "With spin–orbit coupling a gap in r²SCAN+U is usually too narrow, so it needn't be nearer the real one than the gap without.", "r²SCAN+U can choose the wrong magnetic order, or give one to a crystal that really has none."], "caution": "Some of these results are doubtful; see the notes after them.", "values": {"refractive_index_at_long_wavelengths": 1.7, "electronic_permittivity": 2.9, "refractive_index_at_589_nm": 1.73, "refractive_index_at_589_nm_by_polarisation": {"perpendicular to the bc plane": 1.72, "along b": 1.74, "along c": 1.74}, "birefringence_at_long_wavelengths": 0.022, "birefringence_at_589_nm": 0.023, "abbe_number": 31, "onset_of_direct_absorption_at_1_per_μm_eV": 4.48, "onset_above_band_gap_eV": 1.2, "onset_of_direct_absorption_at_10_per_μm_eV": 5.27, "direct_absorption_at_589_nm_per_μm": 0, "efficiency_of_an_ideal_solar_cell_0.5_μm_thick_by_direct_absorption_percent": 0.6}, "structure": {"cell": {"a": 13.295, "b": 8.073, "c": 8.14, "beta": 127.62}, "sites": [["Cs", "2a", 0, 0, 0], ["Cs", "2a", 0.4982, 0, 0.4508], ["U", "2a", 0.2472, 0, 0.7035], ["Br", "2a", 0.5078, 0, 0.0054], ["Br", "4b", 0.2254, 0.2427, 0.9304], ["Br", "4b", 0.2733, 0.2494, 0.4886], ["F", "2a", 0.0558, 0, 0.4565]], "relaxed_in": "r²SCAN+U (U = 1 eV on uranium)", "starting_structure": "a calculated one from the Alexandria database"}, "ground_state": {"method": "r²SCAN+U", "program": "dft", "energy_above_hull_meV_per_atom": 23, "magnetic_order": "ferromagnetic", "kind_of_order_is_decided_in_this_method": false}, "notes_on_the_results": {"notes": ["Every transition is moved up by 1.37 eV, which makes the least direct gap 3.33 eV, as in HSE06. The band gap in HSE06 is 3.28 eV, and without phonons nothing is absorbed between the two.", "The transition across r²SCAN+U's least direct gap, at the zone-boundary point k = (1, 0, 0), is forbidden or nearly so: its Kane energy 2|p|²/m is under 0.01 eV. No transition at that point up to 3.0 eV higher has a mean Kane energy of 1 eV.", "Direct absorption that is under 1 per μm, but can still matter in a thick piece, begins at the least direct gap of 3.33 eV.", "Some polarisation reaches 1 per μm at 3.42 eV, but from 3.63 to 4.41 eV none does, and only at 4.50 eV do they all. The first polarisation lies nearly perpendicular to the bc plane and the last at 24° from a, 66° apart. In between, the strongest absorption falls back to 0.00 per μm, at 3.92 eV.", "Up to 10 eV, the mean ε₂, smoothed by 0.1 eV, has peaks of 0.62 at 4.7 eV, 1.5 at 5.6 eV, 2.5 at 7.6 eV and 3.7 at 9.1 eV.", "A weaker band lies below the main absorption, and the onset at 1 per μm may be either's.", "The remaining notes are on the crystal's structure and ground state.", "The crystal's relaxation moved far from the starting structure.", "The crystal's relaxation began in space group I4mm with 9 atoms in the primitive cell, and didn't keep that symmetry.", "The magnetic order is undecided, since the lowest states are too close to rank with confidence. The spins lie 7.8 Å or more apart and hardly couple, so they would be paramagnetic at all but the lowest temperatures.", "The gap depends on the order: in r²SCAN+U and on the same k-points, another state, with opposed spins and no net moment, has a gap that is 0.06 eV wider."]}, "run_times": {"this_property": ["HSE06 single point with band energies, 2 runs (9 atoms, 3×3×3 k-mesh, bands at 5 k-points, spin-polarised): 3.8 to 5.0 min each on 16 vCPUs (AMD EPYC).", "PBEsol+U single point, 2 runs (9 atoms, 2×2×2 k-mesh, spin-polarised): 7 to 43 s each on 4 vCPUs (AMD EPYC).", "PBEsol+U search for the lowest filling of the orbitals (9 atoms, 2×2×2 k-mesh, spin-polarised, light settings): 42 s on 4 vCPUs (AMD EPYC).", "r²SCAN+U single point with independent-particle optics, 2 runs (9 atoms, 128 k-points, spin-polarised): 99 s (1 k-point for the optics, 32 empty bands) and 6.1 min (71 empty bands, k·p interpolation between the k-points) on 16 vCPUs.", "Together these used 4.5 vCPU-hours."]}}